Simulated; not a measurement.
{"series": "H₂O splitting across the bonds of amorphous La₂Si₂O₇", "what_changes": "the bond", "about": "These values are gathered from the members' own records, and the series may have further members that aren't given here. A pair of members is compared in the methods that have both. The methods disagree on it if two put it in opposite orders, each by more than any stated margin, and it's otherwise too close to tell if one is within that margin. Signs are counted likewise. A percentage is null where the mean size is within the margin. Agreement between methods doesn't show that they're right.", "quantities": [{"quantity": "the lowest energy of reaction, in eV", "methods_and_checks": ["Plane-wave PAW DFT in VASP 6.6.1, at Γ, in periodic amorphous cells with no surface, which a learned potential quenched or annealed and DFT relaxed. The learned potential PET-MAD searched the bonds, and r²SCAN+rVV10 repeated a few. The other methods are single points at its structures. A molecule H–Y splits across a bond M–X, to give M–Y and X–H. It reacts, with no second one to help it, and energies have no zero-point term. A top is a path's highest saddle, and its barrier counts from the lowest minimum found before it, inside the film. A lowest value is among the few bonds that DFT repeated, and a typical one is a mean over about three near the potential's median. Energies over the free gas include the strain of making room in a cell of fixed volume, which a surface would spare, and which can outweigh the bonds' own energies in a dense film or for a large molecule. At a metal, Y usually ends among several cations, of which M is only one and needn't be the nearest, so a film's different bonds can give much the same products. In a silicate X may have no second Si, so that the reaction there cuts no bridge between two Si. These reactions missed our thin check against measurements: the lowest energies of reaction were about 1.1 eV (530%) too low, the measured ones lay between our lowest and typical ones, and one of three orders was wrong. In small molecules all four functionals put such tops about 0.2 eV (15%) under CCSD(T)'s, so their agreement doesn't bound the error. A typical value is also unsure by about 0.2 eV (11 to 27%), from the choice of bonds. In films with a metal, a harder search moved values by up to 0.4 eV (about half their size), and a large molecule's typical ones by far more."], "members": [{"member": "La–O", "note": "M and X stay bonded.", "r²SCAN+rVV10": -1.95, "r²SCAN": -1.67, "rev-vdW-DF2": -1.73, "PBE0-D3(BJ)": -1.79}, {"member": "Si–O", "r²SCAN+rVV10": -1.39, "r²SCAN": -1.13, "rev-vdW-DF2": -1.16, "PBE0-D3(BJ)": -1.24}], "agreement": {"margin": 0.1, "all methods": {"on_each_member's_sign": {"agree": 2, "disagree": 0}, "on_each_pair's_order": {"agree": 1, "disagree": 0}}, "r²SCAN against r²SCAN+rVV10": {"on_each_member's_sign": {"agree": 2, "disagree": 0}, "on_each_pair's_order": {"agree": 1, "disagree": 0}, "mean_difference": 0.27, "mean_absolute_difference_as_percent_of_the_mean_size": 16.2, "mean_absolute_difference_in_changes_between_members_as_percent_of_their_mean_size": 3.6}, "rev-vdW-DF2 against r²SCAN+rVV10": {"on_each_member's_sign": {"agree": 2, "disagree": 0}, "on_each_pair's_order": {"agree": 1, "disagree": 0}, "mean_difference": 0.225, "mean_absolute_difference_as_percent_of_the_mean_size": 13.5, "mean_absolute_difference_in_changes_between_members_as_percent_of_their_mean_size": 1.8}, "PBE0-D3(BJ) against r²SCAN+rVV10": {"on_each_member's_sign": {"agree": 2, "disagree": 0}, "on_each_pair's_order": {"agree": 1, "disagree": 0}, "mean_difference": 0.155, "mean_absolute_difference_as_percent_of_the_mean_size": 9.3, "mean_absolute_difference_in_changes_between_members_as_percent_of_their_mean_size": 1.8}}}, {"quantity": "a typical top over the free gas, in eV", "methods_and_checks": ["Plane-wave PAW DFT in VASP 6.6.1, at Γ, in periodic amorphous cells with no surface, which a learned potential quenched or annealed and DFT relaxed. The learned potential PET-MAD searched the bonds, and r²SCAN+rVV10 repeated a few. The other methods are single points at its structures. A molecule H–Y splits across a bond M–X, to give M–Y and X–H. It reacts, with no second one to help it, and energies have no zero-point term. A top is a path's highest saddle, and its barrier counts from the lowest minimum found before it, inside the film. A lowest value is among the few bonds that DFT repeated, and a typical one is a mean over about three near the potential's median. Energies over the free gas include the strain of making room in a cell of fixed volume, which a surface would spare, and which can outweigh the bonds' own energies in a dense film or for a large molecule. At a metal, Y usually ends among several cations, of which M is only one and needn't be the nearest, so a film's different bonds can give much the same products. In a silicate X may have no second Si, so that the reaction there cuts no bridge between two Si. These reactions missed our thin check against measurements: the lowest energies of reaction were about 1.1 eV (530%) too low, the measured ones lay between our lowest and typical ones, and one of three orders was wrong. In small molecules all four functionals put such tops about 0.2 eV (15%) under CCSD(T)'s, so their agreement doesn't bound the error. A typical value is also unsure by about 0.2 eV (11 to 27%), from the choice of bonds. In films with a metal, a harder search moved values by up to 0.4 eV (about half their size), and a large molecule's typical ones by far more."], "members": [{"member": "La–O", "note": "It's over 3 bonds. The potential found a path of this reaction's own at only 14 of 24 random bonds. M and X stay bonded at 1 of them. A doubt at one of them: The path's own end is only 0.18 eV under its top, so the way on to the products' lowest form may pass higher.", "r²SCAN+rVV10": 0.22, "r²SCAN": 0.47, "rev-vdW-DF2": 0.42, "PBE0-D3(BJ)": 0.25}, {"member": "Si–O", "note": "It's over 3 bonds. M and X stay bonded at 1 of them. A doubt at one of them: The path's stretches weren't all joined by saddles' own descents, so it may have a further hump. A doubt at one of them: The path's stretches weren't all joined by saddles' own descents, so it may have a further hump. The path's own end is only 0.12 eV under its top, so the way on to the products' lowest form may pass higher.", "r²SCAN+rVV10": 1.03, "r²SCAN": 1.31, "rev-vdW-DF2": 1.08, "PBE0-D3(BJ)": 1.21}], "agreement": {"margin": 0.1, "all methods": {"on_each_member's_sign": {"agree": 2, "disagree": 0}, "on_each_pair's_order": {"agree": 1, "disagree": 0}}, "r²SCAN against r²SCAN+rVV10": {"on_each_member's_sign": {"agree": 2, "disagree": 0}, "on_each_pair's_order": {"agree": 1, "disagree": 0}, "mean_difference": 0.265, "mean_absolute_difference_as_percent_of_the_mean_size": 42.4, "mean_absolute_difference_in_changes_between_members_as_percent_of_their_mean_size": 3.7}, "rev-vdW-DF2 against r²SCAN+rVV10": {"on_each_member's_sign": {"agree": 2, "disagree": 0}, "on_each_pair's_order": {"agree": 1, "disagree": 0}, "mean_difference": 0.125, "mean_absolute_difference_as_percent_of_the_mean_size": 20.0, "mean_absolute_difference_in_changes_between_members_as_percent_of_their_mean_size": 18.5}, "PBE0-D3(BJ) against r²SCAN+rVV10": {"on_each_member's_sign": {"agree": 2, "disagree": 0}, "on_each_pair's_order": {"agree": 1, "disagree": 0}, "mean_difference": 0.105, "mean_absolute_difference_as_percent_of_the_mean_size": 16.8, "mean_absolute_difference_in_changes_between_members_as_percent_of_their_mean_size": 18.5}}}, {"quantity": "a typical energy of reaction, in eV", "methods_and_checks": ["Plane-wave PAW DFT in VASP 6.6.1, at Γ, in periodic amorphous cells with no surface, which a learned potential quenched or annealed and DFT relaxed. The learned potential PET-MAD searched the bonds, and r²SCAN+rVV10 repeated a few. The other methods are single points at its structures. A molecule H–Y splits across a bond M–X, to give M–Y and X–H. It reacts, with no second one to help it, and energies have no zero-point term. A top is a path's highest saddle, and its barrier counts from the lowest minimum found before it, inside the film. A lowest value is among the few bonds that DFT repeated, and a typical one is a mean over about three near the potential's median. Energies over the free gas include the strain of making room in a cell of fixed volume, which a surface would spare, and which can outweigh the bonds' own energies in a dense film or for a large molecule. At a metal, Y usually ends among several cations, of which M is only one and needn't be the nearest, so a film's different bonds can give much the same products. In a silicate X may have no second Si, so that the reaction there cuts no bridge between two Si. These reactions missed our thin check against measurements: the lowest energies of reaction were about 1.1 eV (530%) too low, the measured ones lay between our lowest and typical ones, and one of three orders was wrong. In small molecules all four functionals put such tops about 0.2 eV (15%) under CCSD(T)'s, so their agreement doesn't bound the error. A typical value is also unsure by about 0.2 eV (11 to 27%), from the choice of bonds. In films with a metal, a harder search moved values by up to 0.4 eV (about half their size), and a large molecule's typical ones by far more."], "members": [{"member": "La–O", "note": "It's over 3 bonds. The potential found a path of this reaction's own at only 14 of 24 random bonds. M and X stay bonded at 1 of them.", "r²SCAN+rVV10": -0.19, "r²SCAN": 0.06, "rev-vdW-DF2": 0.0, "PBE0-D3(BJ)": -0.14}, {"member": "Si–O", "note": "It's over 3 bonds. M and X stay bonded at 1 of them.", "r²SCAN+rVV10": 0.28, "r²SCAN": 0.54, "rev-vdW-DF2": 0.43, "PBE0-D3(BJ)": 0.39}], "agreement": {"margin": 0.1, "all methods": {"on_each_member's_sign": {"agree": 1, "disagree": 0, "too_close_to_tell": 1}, "on_each_pair's_order": {"agree": 1, "disagree": 0}}, "r²SCAN against r²SCAN+rVV10": {"on_each_member's_sign": {"agree": 1, "disagree": 0, "too_close_to_tell": 1}, "on_each_pair's_order": {"agree": 1, "disagree": 0}, "mean_difference": 0.255, "mean_absolute_difference_as_percent_of_the_mean_size": 108.5, "mean_absolute_difference_in_changes_between_members_as_percent_of_their_mean_size": 2.1}, "rev-vdW-DF2 against r²SCAN+rVV10": {"on_each_member's_sign": {"agree": 1, "disagree": 0, "too_close_to_tell": 1}, "on_each_pair's_order": {"agree": 1, "disagree": 0}, "mean_difference": 0.17, "mean_absolute_difference_as_percent_of_the_mean_size": 72.3, "mean_absolute_difference_in_changes_between_members_as_percent_of_their_mean_size": 8.5}, "PBE0-D3(BJ) against r²SCAN+rVV10": {"on_each_member's_sign": {"agree": 2, "disagree": 0}, "on_each_pair's_order": {"agree": 1, "disagree": 0}, "mean_difference": 0.08, "mean_absolute_difference_as_percent_of_the_mean_size": 34.0, "mean_absolute_difference_in_changes_between_members_as_percent_of_their_mean_size": 12.8}}}]}